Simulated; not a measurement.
{"formula": "Mn2TaSe6", "space_group": "C2/m", "property": "Bader charges", "method": {"name": "r²SCAN+rVV10, with Bader's analysis of the density", "program": "our DFT code", "known_error": "In our tests on over 100 crystals, our DFT code's and VASP's mean charges of an element differed by 0.01 e in the median, and by about 0.3 e at most, in perchlorates, where our DFT code's match a calculation with all the electrons."}, "notes": ["Sites are numbered by element in the order of the structure's list, and are given only where an element's atoms differ by 0.05 e or more.", "A Bader charge is not an oxidation state: in a salt it's usually smaller, and in an alloy it also counts how the atoms share the space.", "Our own script averages the atoms' charges, and gives any maximum of the density on a bond between two like atoms of a non-metal or metalloid to those atoms.", "Electrons between the atoms, as in an electride, count as an atom's unless the density has a maximum there.", "The values leave out spin–orbit coupling.", "The remaining notes are on the crystal's structure and ground state.", "Without a U, r²SCAN+rVV10 can turn an insulating sulfide or selenide with moments into a metal, as r²SCAN did GaV₄S₈ in our tests, though most such metals had no gap in HSE06 either.", "r²SCAN+rVV10 can give a metal moments that are too large, or that the real one lacks, and can choose the wrong order."], "values": {"mean_charges_e": {"Mn": 1.16, "Ta": 1.88, "Se": -0.7}, "charges_of_unlike_sites_e": {"Se1": -0.73, "Se2": -0.59, "Se3": -0.78}, "mean_basin_volumes_Å3": {"Mn": 10.4, "Ta": 13.2, "Se": 27.2}}, "structure": {"cell": {"a": 13.435, "b": 3.567, "c": 8.583, "beta": 106.46}, "sites": [["Mn", "4i", 0.3328, 0, 0.6665], ["Ta", "2a", 0, 0, 0], ["Se", "4i", 0.0288, 0, 0.3069], ["Se", "4i", 0.3029, 0, 0.3679], ["Se", "4i", 0.3567, 0, 0.9718]], "relaxed_in": "r²SCAN+rVV10", "starting_structure": "a calculated one, made by putting other elements into a structure from the Materials Project or the Crystallography Open Database and relaxing it with the learned potential PET-OMat"}, "ground_state": {"method": "r²SCAN+rVV10", "program": "our DFT code", "energy_above_hull_meV_per_atom": 25, "magnetic_order": "ferromagnetic"}, "run_times": {"this_property": ["Our DFT code, r²SCAN+rVV10 single point with Bader charges (9 atoms, 640 k-points, spin-polarised): 62 s on 16 vCPUs (AMD EPYC)."]}}